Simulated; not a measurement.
{"formula": "Pd3Ge", "space_group": "Pnma", "property": "electric field gradients and quadrupole couplings", "method": {"name": "r²SCAN", "program": "our DFT code", "known_error": "In our tests on 74 crystals, 83 quadrupole couplings of various elements lay typically 10% from the measured ones, and within 25% four times in five, though small ones can be far off."}, "notes": ["The gradients are for atoms at rest. Vzz is the tensor's principal value of largest size. A coupling is the size of eQVzz/h, for the isotope's tabulated quadrupole moment Q (Stone, IAEA, INDC(NDS)-0833, 2021). A site's number counts its element's sites in the structure's order."], "caution": "Some of these results are doubtful; see the notes after them.", "structure": {"cell": {"a": 5.777, "b": 7.744, "c": 5.418}, "sites": [["Pd", "4c", -0.0007, 0.25, 0.0775], ["Pd", "8d", 0.1875, 0.0423, 0.6882], ["Ge", "4c", 0.4115, 0.25, 0.979]], "relaxed_in": "r²SCAN", "starting_structure": "a guess, made by putting other elements into another crystal's structure, and relaxing or resizing it with learned potentials"}, "values": {"sites": {"Pd1": {"Vzz_1e21_V_per_m2": -7.97, "asymmetry": 0.49, "isotope": "105Pd", "quadrupole_coupling_size_MHz": 127, "highest_NQR_line_MHz": 36.6}, "Pd2": {"Vzz_1e21_V_per_m2": -6.3, "asymmetry": 0.26, "isotope": "105Pd", "quadrupole_coupling_size_MHz": 101, "highest_NQR_line_MHz": 29.8}, "Ge": {"Vzz_1e21_V_per_m2": 3.33, "asymmetry": 0.13, "Vzz_axis": "at 67° to its shortest bond (to Pd)", "isotope": "73Ge", "quadrupole_coupling_size_MHz": 15.8, "highest_NQR_line_MHz": 2.63}}}, "ground_state": {"method": "r²SCAN", "program": "our DFT code", "energy_above_hull_meV_per_atom": 0, "magnetic_order": "none"}, "notes_on_the_results": {"notes": ["Among the atoms of Ge, Vzz lies along 2 different directions.", "By Löwdin's projections, Ge's p orbital along the axis of Vzz holds 0.89 electrons, and the two across it 0.92 each on average. These counts move charge from anions to cations, so they compare only between sites with like neighbours, and to about 0.03 electron. In our tests an imbalance of under 0.2 electron followed the gradient poorly.", "The gradient at Pd1 and Pd2 is what is left of large parts that cancel. In our repeats of gradients over 0.3 × 10²¹ V/m² that passed our other checks, our DFT code's and VASP's sizes differed by over a quarter at 3 of 36 sites of Pd and 12 of 55 of Pt.", "At Pd1 and Pd2, a coarser mesh of k-points may change the gradient by up to a quarter, or by 0.04 × 10²¹ V/m² where it is small."]}, "run_times": {"this_property": ["Our DFT code, r²SCAN single point with electric field gradients, 2 runs (16 atoms): 17 s (392 k-points) and 23 s (768 k-points) on 16 vCPUs (AMD EPYC).", "Our DFT code, r²SCAN single point (16 atoms, 392 k-points): 26 s on 16 vCPUs (AMD EPYC).", "Together these used 18 vCPU-minutes."]}}